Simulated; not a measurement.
{"formula": "FeNi2Rh3", "space_group": "Cmmm", "property": "relaxed structure and formation energy", "method": {"name": "r²SCAN", "program": "dft", "known_error": "On magnetic metals in our tests, it missed measured formation enthalpies by 0.08 eV per atom and volumes by 2% on average. Its competing phases and elements may have used any of our builds. Put on one zero, their energies agreed within 0.13 meV per atom in nine of ten, but about one magnetic run in fifty ended in another state."}, "notes": ["A learned potential took the relaxation's first steps, and DFT finished it. No distortion of lower symmetry was looked for, except any that an order of spins or orbitals brings, so the crystal may be unstable against one.", "The hull is built from a list of measured and predicted phases of these elements, in the same method. Most of those were relaxed by a learned potential and then loosely by DFT, which in a few left the potential's cell as it was.", "In our tests the cohesive energies of 22 transition metals missed by 0.4 eV per atom on average, and a compound carries its elements' errors in proportion.", "The states at the Fermi level are averaged over about 0.1 eV.", "A label such as Ni1 counts that element's sites, in the structure's order.", "The formation energy is relative to ferromagnetic bcc Fe, ferromagnetic fcc Ni and fcc Rh.", "Our list of phases has no other structure of this formula, so none was compared.", "r²SCAN puts the magnetic metals Cr, Fe and Co too low in energy beside many of their compounds, so one that has been made can seem unstable, most of all where that element is among its competing phases. In our tests, the formation energies of CoSb, Co₂P, Zr₂Co, HfCo₂, FeGe, FeSi and Cr₃Si lay about 0.1 to 0.2 eV per atom above measured ones, but those of Pt's alloys with Cr or Fe (CrPt₃, FePt, FePt₃ and Fe₃Pt) lay about as far below.", "The calculation leaves out spin–orbit coupling, which is strong on Rh, and can change or remove the moments, and with them the order and any gap.", "r²SCAN can give a metal moments that are too large, or that the real one lacks, and can choose the wrong order."], "structure": {"cell": {"a": 3.763, "b": 11.298, "c": 7.176}, "sites": [["Fe", "4i", 0, 0.3408, 0], ["Ni", "2a", 0, 0, 0], ["Ni", "2d", 0, 0, 0.5], ["Ni", "4j", 0, 0.3318, 0.5], ["Rh", "4l", 0, 0.5, 0.254], ["Rh", "8n", 0, 0.1665, 0.251]], "relaxed_in": "r²SCAN", "before_relaxation": {"source": "a calculated one from the Alexandria database", "space_group": "Cmmm", "cell": {"a": 3.808, "b": 11.44, "c": 7.089}, "sites": [["Fe", "4i", 0, 0.3392, 0], ["Ni", "2a", 0, 0, 0], ["Ni", "2d", 0, 0, 0.5], ["Ni", "4j", 0, 0.3316, 0.5], ["Rh", "4l", 0, 0.5, 0.2542], ["Rh", "8n", 0, 0.1671, 0.2482]]}}, "values": {"formation_energy_eV_per_atom": -0.03, "energy_above_hull_meV_per_atom": 60, "cohesive_energy_eV_per_atom": 5.08, "band_gap_eV": 0.0, "states_at_fermi_level_per_eV_per_atom": 0.83, "unenhanced_sommerfeld_coefficient_mJ_per_K2_per_mol_of_atoms": 1.95, "density_g_per_cm3": 10.49, "volume_Å3_per_atom": 12.71, "magnetic_order": "ferromagnetic", "kind_of_order_is_decided_in_this_method": true, "net_moment_μB_per_formula_unit": 7.57, "dimensions_of_bonding": 3, "is_polar": false, "nearest_neighbours_Å": {"Fe–Rh": 2.56, "Ni–Rh": 2.58, "Fe–Ni": 2.6}, "neighbours": {"Fe": "8 Rh (2 at 2.56, 4 at 2.61 and 2 at 2.67 Å), 2 Ni at 2.60 Å and 2 Fe at 2.78 Å [cuboctahedron]", "Ni1": "4 Fe at 2.60 Å and 8 Rh (4 at 2.60 and 4 at 2.62 Å) [cuboctahedron]", "Ni2": "8 Rh (4 at 2.58 and 4 at 2.59 Å) and 4 Ni at 2.67 Å [cuboctahedron]", "Ni3": "8 Rh (2 at 2.58 and 6 at 2.59 Å) and 4 Ni (2 at 2.64 and 2 at 2.67 Å) [cuboctahedron]", "Rh1": "2 Fe at 2.56 Å, 6 Ni (2 at 2.58, 2 at 2.59 and 2 at 2.62 Å) and 4 Rh at 2.66 Å [cuboctahedron]", "Rh2": "5 Ni (1 at 2.58, 3 at 2.59 and 1 at 2.60 Å), 3 Fe (2 at 2.61 and 1 at 2.67 Å) and 4 Rh (2 at 2.66 and 2 at 2.67 Å) [cuboctahedron]"}, "lowest_mixture_of_other_formulas": [{"formula": "FeNi2Rh", "space_group": "P4/mmm", "share_of_atoms": 0.667, "formation_energy_eV_per_atom": -0.135, "structure_is_from": "Alexandria"}, {"formula": "Rh", "share_of_atoms": 0.333}], "energy_above_that_mixture_meV_per_atom": 60}, "run_times": {"relaxation_and_ground_state": ["The learned potential PET-OMat, first guess at the structure, which DFT may not use (12 atoms): 14 s on 4 vCPUs (AMD EPYC).", "r²SCAN single point, 2 runs (12 atoms): 9 s (72 k-points, spin-polarised) and 12 s (288 k-points, light settings) on 4 vCPUs (AMD EPYC).", "r²SCAN single point, 18 runs (spin-polarised): from 8 s (12 atoms, 288 k-points, light settings) to 4.6 min (48 atoms, 96 k-points, light settings) on 16 vCPUs, summing to 17 min.", "r²SCAN relaxation, 5 runs (spin-polarised): from 29 s (12 atoms, 240 k-points, 6 steps) to 2.7 min (24 atoms, 288 k-points, 4 steps) on 16 vCPUs, summing to 7.7 min.", "r²SCAN single point, 2 runs (spin-polarised, light settings): 68 s (24 atoms, 162 k-points) and 1.9 min (12 atoms, 288 k-points) on 16 vCPUs (Intel Xeon).", "r²SCAN single point with band energies (12 atoms, 600 k-points, bands at 235 k-points, spin-polarised): 51 s on 16 vCPUs (Intel Xeon).", "Together these used 7.7 vCPU-hours."]}}